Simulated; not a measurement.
{"formula": "CaFe2O4", "space_group": "Pnma", "property": "magnetic ordering temperature, exchange couplings and magnons", "method": {"name": "r²SCAN linear response, with a classical Monte Carlo", "program": "The DFT code and UppASD 6.0.2"}, "notes": ["These values belong to the calculated collinear order, which may well not be the real one, and another order would have others.", "The spins are turned slightly, with all the electrons free to relax, and the energy is mapped on E = −Σ J e·e over pairs of unit vectors, so a positive J favours parallel spins.", "The response leaves out the U with which the crystal was relaxed.", "The model leaves out anisotropy, which can hold a collinear order against a small gain.", "The Curie–Weiss temperature is much rougher than an ordering temperature, and can have the wrong sign where couplings compete.", "A coupling's neighbours are the number of such pairs that an atom of its first site has, on average.", "With the same couplings, quantum spins S would have mean-field and Curie–Weiss temperatures (S + 1)/S times as large as these classical ones.", "An element's sites are numbered as they come in the structure.", "The remaining notes are on the crystal's structure and ground state.", "In our tests on oxides, the gap in r²SCAN with a U missed measured ones by 0.5 eV on average, and was about as often too wide as too narrow.", "r²SCAN+U can choose the wrong magnetic order, or give one to a crystal that really has none."], "structure": {"cell": {"a": 9.228, "b": 3.021, "c": 10.714}, "sites": [["Ca", "4c", 0.2436, 0.25, 0.1545], ["Fe", "4c", 0.0663, 0.25, 0.3877], ["Fe", "4c", 0.082, 0.25, 0.895], ["O", "4c", 0.0822, 0.25, 0.5737], ["O", "4c", 0.2927, 0.25, 0.8366], ["O", "4c", 0.3803, 0.25, 0.5243], ["O", "4c", 0.476, 0.25, 0.2825]], "relaxed_in": "r²SCAN+U (U = 2.5 eV on Fe)", "starting_structure": "a calculated one from the Materials Project"}, "values": {"curie_temperature_K": null, "mean_field_temperature_K": null, "curie_weiss_temperature_K": -591, "model_keeps_the_order": false, "magnon_bandwidth_meV": null, "mean_spins_with_what_they_induce_μB": {"Fe1": 4.84, "Fe2": 4.84}, "chief_couplings": [{"pair": "Fe1–Fe1", "distance_Å": 3.02, "neighbours": 2, "spins": "parallel", "J_meV": -3.2}, {"pair": "Fe1–Fe1", "distance_Å": 3.09, "neighbours": 2, "spins": "parallel", "J_meV": -1.8}, {"pair": "Fe2–Fe2", "distance_Å": 3.02, "neighbours": 2, "spins": "parallel", "J_meV": -8.4}, {"pair": "Fe2–Fe2", "distance_Å": 3.1, "neighbours": 2, "spins": "parallel", "J_meV": -3.5}, {"pair": "Fe1–Fe2", "distance_Å": 3.58, "neighbours": 2, "spins": "opposed", "J_meV": -25.3}, {"pair": "Fe1–Fe2", "distance_Å": 3.65, "neighbours": 2, "spins": "opposed", "J_meV": -37.4}]}, "measured": ["The measured magnetic order is antiferromagnetic, in two patterns that coexist, by neutron diffraction, on a single crystal (Stock et al., arXiv:1606.04243, 2016).", "The measured Néel temperature is 200 K, by neutron diffraction, on a single crystal (Stock et al., arXiv:1606.04243, 2016).", "A real order can be non-collinear, or repeat over a longer distance than any of the few arrangements that are calculated.", "Measured: Curie-Weiss temperature -580 K."], "ground_state": {"method": "r²SCAN+U", "program": "dft", "energy_above_hull_meV_per_atom": 0, "magnetic_order": "ferrimagnetic"}, "notes_on_the_results": {"notes": ["In this calculation it is an insulator. The moments on O1 (0.36 μB), O2 (0.12 μB), O3 (0.34 μB) and O4 (0.14 μB) count as induced, and not as spins. Induced moments are by Hirshfeld's partitioning.", "All of one atom's couplings add up to: Fe1 +120, Fe2 +104 meV. In such a sum each counts as positive where it favours this order. The model fades them out between 7 and 14 Å, and each sum is of the faded ones, though the chief couplings are given whole. In the model, parallel spins lie 132 meV per spin above this order, with the structure held.", "Cooled in UppASD, the model ends in another collinear order, 1.2 meV per spin below this order. That gain is 2.1% of the cooled state's energy. In that state the Fe2–Fe2 pairs at 3.10 Å that are parallel in this order have a mean cosine of −1.00, and the Fe1–Fe2 pairs at 6.09 Å that are opposed in this order have a mean cosine of +1.00.", "In a classical Monte Carlo (UppASD) the cooled state orders at 206 K, against 443 K in mean field. Since that state isn't the collinear order that was calculated, neither of its temperatures is given as a value.", "The response is on a k-mesh of 108 points, with a smearing of 0.05 eV.", "For Cr, Mn, Fe and Ni, r²SCAN's couplings are usually too strong (judging by Alaei et al., arXiv:2504.15764). Classical spins order too low, which partly hides that in the temperature.", "The remaining notes are on the crystal's structure and ground state.", "Its opposed Fe moments are equal, as in an antiferromagnet, and it counts as ferrimagnetic only because no symmetry relates their sites."]}, "run_times": {"this_property": ["r²SCAN single point (28 atoms, 60 k-points, spin-polarised, light settings): 15 s on 16 vCPUs (AMD EPYC).", "r²SCAN single point with exchange couplings (28 atoms, 108 k-points, spin-polarised): 7.9 min on 16 vCPUs (Intel Xeon).", "UppASD, classical Heisenberg Monte Carlo temperature scan with the model's ground state (8 spins and 1,228 couplings per cell, supercells of some thousands of spins): 10 min on 2 vCPUs (AMD EPYC).", "Together these used 2.5 vCPU-hours."]}}